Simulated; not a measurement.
{"molecule": "BBr2", "what": "The cross section and rate for the ionisation of boron dibromide by electrons, with its polarisability, in the gas", "formula": "BBr2", "about": "Each species is calculated as one molecule in vacuum, in its lowest form found. Molecules are chosen to fill series, and some have never been made.", "series": ["The ions of MBr2, in the gas", "The ions of BBrX, in the gas", "The ions of BX2, in the gas", "The ions of BH₂₋ₙBrₙ, in the gas", "The ions of BMe₂₋ₙBrₙ, in the gas", "The ions of BF₂₋ₙBrₙ, in the gas", "The ions of BCl₂₋ₙBrₙ, in the gas", "The ions of BBrₙ, in the gas", "The ions of BBr₂₋ₙIₙ, in the gas"], "method": {"structure": "The lowest form found of the neutral, a doublet, from starts that the learned potential OrbMol-v2 proposed. It was relaxed in ωB97X-D3(BJ), in PySCF.", "cross_section": "The binary-encounter-Bethe (BEB) model of Kim and Rudd (Phys. Rev. A 50, 3954), a formula with no fitted constant, on the binding and kinetic energies of Hartree–Fock orbitals from PySCF 2.15.1. Those are in def2-TZVP. The level with the largest share (93%) of the orbital that ωB97X-D3(BJ)'s ion lacks is moved to ωB97M-V's vertical ionisation energy, as is any that lies above that, and the others keep Hartree–Fock's energies, which are often too deep. The rates depend strongly on those levels, so they're rougher than the peak. It's the total over all the ions that a collision gives, but leaves out excitation followed by autoionisation. Orbitals of like energies are listed together. Atoms beyond Ne have that basis uncontracted, and SBKJC core potentials, after Huo and Kim (Chem. Phys. Lett. 319, 576). Ionisation from those cores is left out.", "on_G₀W₀'s_levels": "The same sum, on ωB97X-D3(BJ)'s orbitals in that basis, with their binding energies from PySCF's G₀W₀ (density-fitted, by analytic continuation), and with no level moved. Each estimates a band of the photoelectron spectrum, without spin–orbit coupling, though beyond about 20 eV a real band often breaks up into satellites. Levels that DFT puts deeper than 40 eV only keep DFT's energies, and are marked so. A level's make-up is Löwdin's, in the free atoms' orbitals. Each spin has levels of its own, which only roughly stand for the ion's multiplets.", "dipole_and_polarisability": "ωB97M-V without its VV10 term, in PySCF, with all electrons in x2c-TZVPPall and diffuse functions. The polarisability is the electronic part alone, from the dipole in small static fields."}, "checks_against_measurements": ["On 13 measured peak cross sections of main-group molecules (etchants, CO2 and halides of Si, Ga, Ge and Sn), BEB on Hartree–Fock's levels is off by a mean of 1.54 Å² (20.6%), and it misses the limits that were set beforehand (20% in values, 50% in their differences, and 85% of those with the right sign). Its mean signed error is -9.8%, and its largest is 3.71 Å². Its differences between related molecules are 38% off, and 10 of the 11 that are clearly not zero have the right sign. On those 13, BEB on G₀W₀'s levels is off by 22.7%, and misses the limits too. On 7 more (alcohols, oxides of nitrogen and C2H2), which are too few to judge, the two are off by 12.5% and 20.6%, or 16.1% and 19.5% with a rough value for SiMe4.", "The rates, and the cross sections away from the peak, aren't checked.", "On 240 measured photoelectron bands up to 20 eV, of 50 small closed-shell molecules with no metal (matched in order), G₀W₀ is off by a mean of 0.24 eV (1.6%) and at most 1.0 eV, which passes the limit of 3% that was set beforehand. On 58 measured first bands of closed shells, many with heavy atoms, G₀W₀ is off by a mean of 0.15 eV (1.3%) and at most 0.5 eV, which passes the limit of 3% that was set beforehand. Radicals' aren't checked.", "On 16 measured polarisabilities (of hydrides, halides, three metallocenes and OsO4), ωB97M-V is off by a mean of 0.31 Å³ (3.6%), which passes the limit of 6% that was set beforehand, as do its trends. It had no case like this one, so this counts as unchecked."], "vertical_ionisation_energy_eV": {"ωB97M-V": 8.33, "PBE0-D3(BJ)": 8.51, "r²SCAN-D4": 8.53, "B2GP-PLYP-D3(BJ)": 8.38, "CCSD(T)": 8.37}, "Hartree–Fock_orbitals_[binding_eV,kinetic_eV,electrons]": [[9.5, 24.1, 1, "moved to the ionisation energy"], [11.6, 19.4, 2], [11.8, 18.4, 2], [12.7, 17.0, 1], [13.0, 16.6, 2], [14.0, 17.6, 1], [14.3, 21.1, 1], [14.8, 21.0, 1], [17.1, 23.1, 1], [18.2, 24.7, 1], [28.7, 14.1, 2], [29.7, 14.3, 2], [210.4, 297.0, 2]], "BEB_cross_section_Å²": {"10 eV": 0.207, "12 eV": 0.517, "15 eV": 1.88, "20 eV": 4.37, "30 eV": 7.35, "50 eV": 9.4, "70 eV": 9.55, "100 eV": 8.95, "200 eV": 6.7, "500 eV": 3.76, "1000 eV": 2.23}, "its_peak": {"eV": 62, "Å²": 9.59}, "BEB_rate_coefficient_for_Maxwellian_electrons_m³_per_s": {"kT = 2 eV": {"value": 3.6e-16, "with_the_methods'_highest_and_lowest_ionisation_energies": [3.3e-16, 3.6e-16]}, "kT = 3 eV": {"value": 2.6e-15, "with_the_methods'_highest_and_lowest_ionisation_energies": [2.5e-15, 2.6e-15]}, "kT = 5 eV": {"value": 1.6e-14, "with_the_methods'_highest_and_lowest_ionisation_energies": [1.5e-14, 1.6e-14]}, "kT = 10 eV": {"value": 7.5e-14, "with_the_methods'_highest_and_lowest_ionisation_energies": [7.5e-14, 7.5e-14]}}, "on_G₀W₀'s_levels": {"G₀W₀_levels_[binding_eV,kinetic_eV,electrons,make-up]": [[8.7, 24.9, 1, "39% Br 4p, 33% B 2p"], [11.2, 19.6, 2, "100% Br 4p"], [11.4, 18.7, 2, "100% Br 4p"], [12.3, 17.1, 1, "85% Br 4p"], [12.6, 16.8, 2, "79% Br 4p"], [12.9, 17.4, 1, "70% Br 4p, 24% B 2p"], [13.8, 21.4, 1, "77% Br 4p"], [14.1, 21.3, 1, "77% Br 4p"], [16.2, 23.9, 1, "61% Br 4p, 23% B 2s"], [16.8, 24.9, 1, "55% Br 4p, 29% B 2s"], [24.8, 14.4, 2, "80% Br 4s, 20% B 2p"], [25.6, 14.6, 2, "78% Br 4s"], [189.6, 296.6, 2, "100% B 1s", "DFT's"]], "BEB_cross_section_Å²": {"10 eV": 0.147, "12 eV": 0.539, "15 eV": 2.13, "20 eV": 4.79, "30 eV": 7.99, "50 eV": 10.1, "70 eV": 10.2, "100 eV": 9.55, "200 eV": 7.11, "500 eV": 3.97, "1000 eV": 2.36}, "its_peak": {"eV": 62, "Å²": 10.3}, "BEB_rate_coefficient_for_Maxwellian_electrons_m³_per_s": {"kT = 2 eV": 3.6e-16, "kT = 3 eV": 2.8e-15, "kT = 5 eV": 1.7e-14, "kT = 10 eV": 8.2e-14}, "agreement": "Its first level, at 8.66 eV, is 4% above ωB97M-V's vertical ionisation energy without its spin–orbit shift. Its peak is 7% above that on Hartree–Fock's levels, and its rate at kT = 3 eV is 6% above theirs."}, "in_ωB97M-V": {"dipole_moment_D": 0.39, "mean_polarisability_Å³": 8.94}, "atoms_in_ωB97X-D3(BJ)_Å": "B 0.000 0.000 0.000; Br 0.809 0.470 -1.628; Br 0.730 -1.151 1.292", "run_times": ["ωB97X-D3(BJ) relaxations of a neutral species, with its vibrations, and its single points in four functionals and with spin–orbit coupling, and its ions at that structure, its Hartree–Fock orbitals and its dipole in small fields, in PySCF (3 atoms): 196 s on 4 vCPUs (AMD EPYC).", "ωB97X-D3(BJ) single points of a neutral and its cation, with the neutral's Hartree–Fock orbitals and G0W0 levels, in PySCF (3 atoms): 41 s on 4 vCPUs (AMD EPYC)."]}